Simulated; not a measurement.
{"title": "On HfF₄(100) with one added HfF₄ unit, one Hf atom takes 3 acac in exchange for the surface's halide", "sort": "ligand exchange", "process": "A model of a step in thermal atomic layer etching. Materials and reagents are varied systematically, so this pair needn't be a known or workable etch.", "surface": "HfF₄(100) with one added HfF₄ unit. The reacting atom is the added Hf. As prepared it has 6 F as neighbours, of which 2 F are terminal. But the starting surface here is a rebuilt form that a search found, 0.09 eV below the prepared one in r²SCAN+rVV10, in which the Hf atom has 6 F as neighbours.", "notation": "Each energy is that of its equation's right side less the left, so it's negative where energy is released. What isn't in square brackets is a gas. acac is acetylacetonate.", "series": [{"series": "On fluorides and fluorinated surfaces, a metal atom takes 3 acac in exchange for the surface's halide", "what_changes": "the surface", "here": "HfF₄(100) with one added HfF₄ unit"}, {"series": "On surfaces of HfF₄, a metal atom takes 3 acac in exchange for the surface's halide", "what_changes": "the face or the site", "here": "HfF₄(100) with one added HfF₄ unit"}, {"series": "On HfF₄(100) with one added HfF₄ unit, one Hf atom takes 3 of an anionic ligand in exchange for the surface's halide", "what_changes": "the ligand", "here": "acac"}, {"series": "On HfF₄(100) with one added HfF₄ unit, one Hf atom takes one acac after another", "what_changes": "their number", "here": 3}], "method": {"slab": "The slab was cut from the crystal, at r²SCAN+rVV10's lattice, as a stoichiometric and nonpolar one whose ending the learned potential PET-MAD chose. Both its sides were relaxed in r²SCAN+rVV10 before its lowest atoms were held. One formula unit was then put on top, in the lowest place that the potential found, as a model of a rough surface. A search with that potential then led to a lower form of its top, which DFT confirmed and relaxed. For this record DFT relaxed all but the 54 held atoms of the slab's 165 (Hf₃₃F₁₃₂), in a periodic cell of 12.51 by 12.51 Å at 104° (1.52 nm²) that is 35 Å high.", "dft": "Plane-wave PAW DFT in our DFT code, with a cutoff of 570 eV (around which the plane waves fade out), the Γ point alone, Gaussian smearing of 0.02 eV and a dipole correction. Each gas is one molecule in a box, at the same cutoff. Structures were converged on r²SCAN+rVV10's own forces, to 0.03 eV/Å unless a doubt says otherwise, by our optimiser, in which a learned potential only chooses the next point. Each energy is then a single point with a search for lower electronic states, magnetic ones included. The values in HSE06-D3(BJ), rev-vdW-DF2, RPBE and ωB97M-V are such single points on r²SCAN+rVV10's structures, and not those methods' own minima or saddles. RPBE has no dispersion term, so can put a state that dispersion binds, as it does a large adsorbed molecule, far too high.", "search": "Each changed surface was searched with the potential PET-MAD-S 1.6, learned from r²SCAN without spin, with D3(BJ) added, in 480 to 528 relaxations from random starts, short hot dynamics, ligands placed anew and hops of anions. Only forms in which every ligand is whole and bonded to the reacting atom, and no other metal atom has moved by over 1.6 Å, were counted. Those counts include a deeper search, from new starts and with more moves of anions, for the surface with 2 acac on its Hf atom and 2 F fewer, the surface with 3 acac on its Hf atom and 3 F fewer and the surface without its Hf atom and 4 F. The vacancy was also searched without the limit on moves, which gained 0.1 eV at most. More starts were then made from these states' forms and their relatives' (with other ligands, or more or fewer, on this slab or a like one), and most were first relaxed and ranked with a second learned potential. Such a start led DFT to the given form of [the starting surface]. This record's counts and times leave out that ranking, and the starts that weren't kept. Molecules' shapes and spins were searched with the learned potential OrbMol-v2. DFT relaxed the lowest one or few of each, and its own lowest is given. A lower form may exist.", "crystal": "The bulk crystal is HfF₄ in the space group C2/c, relaxed in r²SCAN+rVV10, with a 3×3×4 mesh of k-points."}, "known_errors": ["This sort missed our check against the temperatures at which chlorosilanes and TiCl₄ begin to etch fluoride powders, which tests only an order. Over 17 cases, the energy of an atom's whole removal from one flat face in r²SCAN+rVV10 put 28 of 38 like pairs (74%) in the measured order, where the mark was 75% and chance gives 50%. Those cases rest on seven slabs, and no other ligand or sort of surface was tested.", "A search with twice the effort and another seed led DFT to a form of one of the changed surfaces over 0.1 eV lower in 11 of 46 repeated cases (by up to 1.33 eV). Those repeats were made without any deeper search. On halides, slabs with 1.5 to 2.1 times the atoms changed 12 cases' energies by 0.076 eV on average (2.1% of their mean size), and by at most 0.22. VASP, on the same structures and where it found the same total moments, changed 26 cases' energies by 0.035 eV on average (1.3% of their mean size), and by at most 0.18. A finer k-mesh changed 24 cases' energies by 0.007 eV on average (0.2% of their mean size), and by at most 0.08.", "With two or more ligands on the atom, one search alone can miss a far lower form. ", "Molecules and crystals passed our check of the changes between like cases, against measured or tabulated enthalpies, which include the vibrations that these energies lack. r²SCAN+rVV10's mean errors, with their shares of the enthalpies' mean size, were 0.17 eV (5%) for 19 sublimations of halides, 0.10 eV (9%) for 13 gaseous dimers and adducts, 0.31 eV (33%) for 9 gas reactions that each exchange two to four F for Cl (half of it from InF₃ alone) and 0.33 eV (35%) for 4 reactions that form gaseous acetylacetonates. In the first two groups its values mostly lie above the enthalpies. On r²SCAN+rVV10's structures the four shares were 4, 8, 50 and 52% in HSE06-D3(BJ); 11, 10, 39 and 46% in rev-vdW-DF2; 43, 42, 41 and 53% in RPBE; 4, 5, 35 and 24% in ωB97M-V.", "Energies are electronic ones, extrapolated to no smearing, with no zero-point, thermal or entropy terms and no spin–orbit coupling. They hold for this slab and coverage, and the slab's size wasn't varied for this case.", "These are differences between minima. No barrier was calculated, nor any decomposition of the ligands, and each gas is the one written molecule, though some would condense or form larger ones."], "doubts": ["Some of these results are doubtful; see the notes after them."], "values": [{"quantity": "energy to take up the last ligand from its acid", "definition": "[the surface with 2 acac on its Hf atom and 2 F fewer] + Hacac → [the surface with 3 acac on its Hf atom and 3 F fewer] + HF", "eV": {"r²SCAN+rVV10": -0.31, "HSE06-D3(BJ)": -0.3, "rev-vdW-DF2": -0.09, "RPBE": 1.22, "ωB97M-V": -0.48}, "agreement": "The 4 methods with dispersion agree on the sign, and span 0.39 eV, or 126% of r²SCAN+rVV10's value. RPBE, without dispersion, has the opposite sign to r²SCAN+rVV10."}, {"quantity": "energy for the atom to leave with its ligands", "definition": "[the surface with 3 acac on its Hf atom and 3 F fewer] → [the surface without its Hf atom and 4 F] + HfF(acac)₃", "eV": {"r²SCAN+rVV10": 3.7, "HSE06-D3(BJ)": 3.44, "rev-vdW-DF2": 2.83, "RPBE": -0.24, "ωB97M-V": 3.87}, "agreement": "The 4 methods with dispersion agree on the sign, and span 1.04 eV, or 28% of r²SCAN+rVV10's value. RPBE, without dispersion, has the opposite sign to r²SCAN+rVV10."}, {"quantity": "energy for the atom to leave as its plain halide", "definition": "[the starting surface] → [the surface without its Hf atom and 4 F] + HfF₄", "eV": {"r²SCAN+rVV10": 2.21, "HSE06-D3(BJ)": 1.61, "rev-vdW-DF2": 1.27, "RPBE": -0.78, "ωB97M-V": 2.27}, "agreement": "The 4 methods with dispersion agree on the sign, and span 1.00 eV, or 45% of r²SCAN+rVV10's value. RPBE, without dispersion, has the opposite sign to r²SCAN+rVV10."}, {"quantity": "energy of the whole removal from this site", "definition": "[the starting surface] + 3 Hacac → [the surface without its Hf atom and 4 F] + HfF(acac)₃ + 3 HF", "eV": {"r²SCAN+rVV10": 1.9, "HSE06-D3(BJ)": 1.37, "rev-vdW-DF2": 1.28, "RPBE": 0.19, "ωB97M-V": 1.71}, "agreement": "The 4 methods with dispersion agree on the sign, and span 0.62 eV, or 33% of r²SCAN+rVV10's value. RPBE, without dispersion, has the same sign as r²SCAN+rVV10."}, {"quantity": "energy of the whole removal from the bulk crystal", "definition": "[one Hf atom's share of the bulk crystal] + 3 Hacac → HfF(acac)₃ + 3 HF", "eV": {"r²SCAN+rVV10": 2.41, "HSE06-D3(BJ)": 2.14, "rev-vdW-DF2": 1.99, "RPBE": 1.46, "ωB97M-V": 2.21}, "agreement": "The 4 methods with dispersion agree on the sign, and span 0.42 eV, or 17% of r²SCAN+rVV10's value. RPBE, without dispersion, has the same sign as r²SCAN+rVV10."}, {"quantity": "energy to take up the last ligand from another reagent", "definition": "[the surface with 2 acac on its Hf atom and 2 F fewer] + Sn(acac)₂ → [the surface with 3 acac on its Hf atom and 3 F fewer] + SnF(acac)", "eV": {"r²SCAN+rVV10": -0.54, "HSE06-D3(BJ)": -0.53, "rev-vdW-DF2": -0.35, "RPBE": 0.66, "ωB97M-V": -0.63}, "agreement": "The 4 methods with dispersion agree on the sign, and span 0.28 eV, or 52% of r²SCAN+rVV10's value. RPBE, without dispersion, has the opposite sign to r²SCAN+rVV10."}, {"quantity": "energy of the whole removal from this site by that reagent", "definition": "[the starting surface] + 3 Sn(acac)₂ → [the surface without its Hf atom and 4 F] + HfF(acac)₃ + 3 SnF(acac)", "eV": {"r²SCAN+rVV10": 1.21, "HSE06-D3(BJ)": 0.68, "rev-vdW-DF2": 0.49, "RPBE": -1.51, "ωB97M-V": 1.26}, "agreement": "The 4 methods with dispersion agree on the sign, and span 0.77 eV, or 64% of r²SCAN+rVV10's value. RPBE, without dispersion, has the opposite sign to r²SCAN+rVV10."}], "notes": ["HSE06-D3(BJ), rev-vdW-DF2 and above all RPBE put the prepared surface below the rebuilt one, which shifts their values wherever only one side is rebuilt.", "With 2 acac, 1 of the surface's own F has gone to a new site, and that state's energy includes this, on which the methods can differ much.", "In the search for the surface with 3 acac on its Hf atom and 3 F fewer, the learned potential met a form 0.33 eV below its own lowest, in which a ligand was no longer bonded to the reacting atom, and which DFT didn't calculate. That form was passed over, so the state may be metastable."], "states": {"about": "All of these are r²SCAN+rVV10's, unless a key names another method. An atom's number is its place in the cell, and a bonded neighbour is any atom within about 1.3 times the sum of the covalent radii. A slab's gap and edges are those of the whole thin slab at its k-points, surface states and underside included, so they aren't the material's own. Where a molecule has no bound empty level, its LUMO is a state of its box. The dipole is the whole cell's, and is positive where its positive end is on top. Numbers differ from state to state. Positions are those of the reacting atom, its ligands and their bonded neighbours, or of the atoms around a vacancy, with the vacuum along +z.", "each": [{"state": "the starting surface", "formula": "Hf₃₃F₁₃₂", "other_starts_relaxed_by_dft_lie_higher_by_eV": [0.09], "bonded_neighbours_Å": {"Hf161": "F165 1.88, F150 1.98, F163 2.03, F162 2.05, F144 2.06, F164 2.07"}, "bonds_that_tie_it_to_the_surface_Å": {"Hf161": [1.98, 2.03, 2.05, 2.06, 2.07]}, "bader_charges_e": {"Hf161": 2.91}, "gap_eV": {"r²SCAN+rVV10": 5.83, "HSE06-D3(BJ)": 7.43}, "band_edges_from_the_vacuum_eV": {"r²SCAN+rVV10": {"highest_filled": -10.15, "lowest_empty": -4.32}, "HSE06-D3(BJ)": {"highest_filled": -11.32, "lowest_empty": -3.89}}, "dipole_e_Å": 0.37, "positions_Å": "F144 2.66 -0.51 17.29; F150 2.11 -2.61 18.68; Hf161 2.89 -0.89 19.29; F162 3.44 1.08 19.09; F163 0.98 -0.21 19.30; F164 4.79 -1.47 18.71; F165 3.14 -1.11 21.14"}, {"state": "the surface with 2 acac on its Hf atom and 2 F fewer", "formula": "Hf₃₃C₁₀H₁₄O₄F₁₃₀", "other_starts_relaxed_by_dft_lie_higher_by_eV": [0.01, 0.01, 0.08], "bonded_neighbours_Å": {"Hf159": "O178 2.06, O164 2.06, O184 2.08, O170 2.09, F163 2.06, F161 2.12, F160 2.25"}, "bonds_that_tie_it_to_the_surface_Å": {"Hf159": [2.06, 2.12, 2.25]}, "ligands'_bonds_to_metal_atoms_Å": ["acac: O164–Hf159 2.06, O170–Hf159 2.09", "acac: O178–Hf159 2.06, O184–Hf159 2.08"], "rise_from_its_starting_place_Å": 0.78, "bader_charges_e": {"Hf159": 2.83, "O164": -1.23, "O170": -1.24, "O178": -1.23, "O184": -1.24, "sum over the ligands": -1.14}, "gap_eV": {"r²SCAN+rVV10": 3.27, "HSE06-D3(BJ)": 4.18}, "dipole_e_Å": 1.66}, {"state": "the surface with 3 acac on its Hf atom and 3 F fewer", "formula": "Hf₃₃C₁₅H₂₁O₆F₁₂₉", "other_starts_relaxed_by_dft_lie_higher_by_eV": [0.3, 0.4, 0.45, 0.63, 0.64, 0.71], "bonded_neighbours_Å": {"Hf158": "O163 2.02, O169 2.09, O191 2.10, O197 2.12, O177 2.26, F159 2.06, F160 2.10"}, "bonds_that_tie_it_to_the_surface_Å": {"Hf158": [2.06, 2.1]}, "ligands'_bonds_to_metal_atoms_Å": ["acac: O163–Hf158 2.02, O169–Hf158 2.09", "acac: O177–Hf24 2.14, O177–Hf158 2.26, O183–Hf24 2.24", "acac: O191–Hf158 2.10, O197–Hf158 2.12"], "rise_from_its_starting_place_Å": 1.12, "bader_charges_e": {"Hf158": 2.81, "O163": -1.24, "O169": -1.24, "O177": -1.28, "O183": -1.22, "O191": -1.25, "O197": -1.25, "sum over the ligands": -1.8}, "gap_eV": {"r²SCAN+rVV10": 3.39, "HSE06-D3(BJ)": 4.21}, "band_edges_from_the_vacuum_eV": {"r²SCAN+rVV10": {"highest_filled": -5.83, "lowest_empty": -2.44}, "HSE06-D3(BJ)": {"highest_filled": -6.3, "lowest_empty": -2.09}}, "dipole_e_Å": 2.39, "positions_Å": "Hf24 2.95 2.67 17.79; Hf158 2.59 0.48 20.42; F159 3.24 0.64 18.47; F160 1.04 -0.29 19.23; O163 2.40 -1.39 21.17; C164 3.20 -2.29 21.64; C165 2.52 -3.53 22.12; C166 4.57 -2.13 21.69; C167 5.23 -1.00 21.18; C168 6.71 -0.86 21.27; O169 4.60 -0.02 20.64; H170 2.03 -4.00 21.26; H171 1.73 -3.26 22.83; H172 3.22 -4.23 22.57; H173 5.17 -2.94 22.07; H174 7.20 -1.83 21.25; H175 6.95 -0.38 22.23; H176 7.07 -0.23 20.47; O177 3.40 2.51 19.87; C178 3.59 3.54 20.71; C179 4.85 3.47 21.49; C180 2.70 4.56 20.78; C181 1.59 4.70 19.88; C182 0.49 5.62 20.26; O183 1.54 4.10 18.78; H184 4.98 2.49 21.94; H185 4.90 4.26 22.24; H186 5.67 3.61 20.78; H187 2.83 5.33 21.53; H188 -0.40 5.45 19.65; H189 0.84 6.64 20.09; H190 0.25 5.52 21.32; O191 0.88 1.59 20.91; C192 0.34 2.12 21.94; C193 -1.03 2.66 21.77; C194 1.01 2.17 23.17; C195 2.30 1.67 23.34; C196 3.01 1.82 24.64; O197 2.96 1.07 22.42; H198 -1.09 3.25 20.85; H199 -1.71 1.82 21.61; H200 -1.36 3.24 22.63; H201 0.52 2.65 24.01; H202 3.35 0.84 24.98; H203 3.91 2.42 24.48; H204 2.40 2.29 25.41"}, {"state": "Hacac", "formula": "C₅H₈O₂", "bonded_neighbours_Å": {"H1": "O8 1.03"}, "bader_charges_e": {"H1": 0.65, "O8": -1.2}}, {"state": "HF", "formula": "HF", "bonded_neighbours_Å": {"H1": "F2 0.92"}, "bader_charges_e": {"H1": 0.72, "F2": -0.72}}, {"state": "the surface without its Hf atom and 4 F", "formula": "Hf₃₂F₁₂₈", "other_starts_relaxed_by_dft_lie_higher_by_eV": [0.29], "bonded_neighbours_Å": {"F144": "Hf24 1.88", "F149": "Hf32 1.87", "F160": "Hf29 1.87", "Hf24": "F144 1.88, F145 1.91, F123 2.11, F118 2.12, F132 2.16, F117 2.19, F133 2.23", "Hf25": "F143 1.87, F133 2.01, F119 2.02, F110 2.02, F124 2.04, F116 2.11", "Hf32": "F149 1.87, F111 2.06, F138 2.06, F135 2.07, F115 2.09, F140 2.13, F137 2.18", "Hf27": "8 F at 2.06 to 2.13"}, "gap_eV": {"r²SCAN+rVV10": 6.04, "HSE06-D3(BJ)": 7.61}, "dipole_e_Å": 0.0, "positions_Å": "Hf24 2.93 2.69 17.87; Hf25 -0.49 0.46 17.83; Hf27 2.47 -0.37 15.09; Hf32 2.19 -4.04 16.97; F144 3.65 1.93 19.43; F149 2.15 -3.84 18.83; F160 5.85 -2.02 18.85"}, {"state": "HfF(acac)₃", "formula": "HfC₁₅H₂₁O₆F", "bonded_neighbours_Å": {"Hf1": "F2 1.92, O37 2.12, O23 2.13, O9 2.13, O3 2.17, O31 2.17, O17 2.17"}, "bader_charges_e": {"Hf1": 2.8, "F2": -0.72, "O3": -1.25, "O9": -1.24, "O17": -1.25, "O23": -1.24, "O31": -1.25, "O37": -1.24}, "homo_lumo_gap_eV": {"r²SCAN+rVV10": 3.6, "HSE06-D3(BJ)": 4.42}, "positions_Å": "Hf1 10.85 9.88 10.93; F2 11.83 8.26 10.60; O3 9.52 10.48 12.54; C4 8.29 10.26 12.78; C5 7.68 11.11 13.86; C6 7.52 9.30 12.13; C7 8.06 8.43 11.17; C8 7.21 7.37 10.55; O9 9.27 8.47 10.79; H10 8.25 10.99 14.78; H11 6.63 10.87 14.04; H12 7.76 12.16 13.56; H13 6.48 9.18 12.41; H14 7.17 7.54 9.47; H15 6.20 7.35 10.95; H16 7.68 6.40 10.70; O17 11.45 11.95 11.21; C18 11.90 12.60 12.21; C19 11.91 14.09 12.06; C20 12.37 12.01 13.38; C21 12.45 10.63 13.55; C22 13.02 10.04 14.80; O23 12.06 9.78 12.67; H24 12.35 14.60 12.91; H25 10.88 14.44 11.93; H26 12.45 14.36 11.15; H27 12.74 12.65 14.17; H28 13.38 10.80 15.49; H29 13.83 9.36 14.54; H30 12.25 9.44 15.29; O31 9.31 10.92 9.80; C32 9.34 11.73 8.82; C33 8.06 12.45 8.54; C34 10.47 11.94 8.03; C35 11.66 11.24 8.21; C36 12.82 11.47 7.29; O37 11.84 10.38 9.12; H38 7.26 11.72 8.38; H39 8.13 13.10 7.67; H40 7.78 13.04 9.41; H41 10.39 12.64 7.21; H42 13.11 10.51 6.84; H43 13.67 11.81 7.87; H44 12.60 12.19 6.50"}, {"state": "HfF₄", "formula": "HfF₄", "bonded_neighbours_Å": {"Hf1": "F5 1.89, F2 1.89, F4 1.89, F3 1.89"}, "bader_charges_e": {"Hf1": 2.78, "F5": -0.69}}, {"state": "Sn(acac)₂", "formula": "SnC₁₀H₁₄O₄", "bonded_neighbours_Å": {"Sn1": "O8 2.15, O22 2.15, O2 2.26, O16 2.26"}, "bader_charges_e": {"Sn1": 1.45, "O22": -1.25}}, {"state": "SnF(acac)", "formula": "SnC₅H₇O₂F", "bonded_neighbours_Å": {"Sn1": "F2 1.96, O9 2.13, O3 2.13"}, "bader_charges_e": {"Sn1": 1.44, "F2": -0.76, "O9": -1.25}}]}, "notes_on_the_results": {"doubts": ["In the surface with 3 acac on its Hf atom and 3 F fewer the ligands come within 2.7 Å of their periodic images, so its energy is that of a crowded layer."]}, "run_times": ["r²SCAN+rVV10 relaxation in our DFT code, with the learned potential PET-MAD choosing the steps, 17 runs (160 to 204 atoms): 95 to 491 s each on 16 vCPUs (AMD EPYC, AMD EPYC 9755, Intel Xeon).", "r²SCAN+rVV10 single point in our DFT code, with a search for lower electronic states, 17 runs (160 to 204 atoms): 251 to 1,038 s each on 16 vCPUs (AMD EPYC, AMD EPYC 9755, Intel Xeon).", "search for low forms with the learned potential PET-MAD and D3(BJ), 9 runs (160 to 204 atoms): 2,446 to 11,491 s each on 16 vCPUs (AMD EPYC, Intel Xeon).", "search for low forms with the learned potential PET-MAD and D3(BJ) (165 atoms): 3,298 s on 32 vCPUs (AMD EPYC).", "rev-vdW-DF2 single point in our DFT code, with a search for lower electronic states, 5 runs (160 to 204 atoms): 108 to 202 s each on 16 vCPUs (AMD EPYC, AMD EPYC 9755, Intel Xeon).", "RPBE single point in our DFT code, with a search for lower electronic states, 5 runs (160 to 204 atoms): 76 to 244 s each on 16 vCPUs (AMD EPYC, AMD EPYC 9755).", "HSE06-D3(BJ) single point in our DFT code, with a search for lower electronic states (165 atoms): 26 s on one H100.", "ωB97M-V single point in our DFT code, with a search for lower electronic states (165 atoms): 86 s on one H100.", "HSE06-D3(BJ) single point in our DFT code, with a search for lower electronic states, 3 runs (160 to 191 atoms): 26 to 28 s each on one H200.", "ωB97M-V single point in our DFT code, with a search for lower electronic states, 3 runs (160 to 191 atoms): 71 to 86 s each on one H200.", "HSE06-D3(BJ) single point in our DFT code, with a search for lower electronic states (204 atoms): 1,305 s on 16 vCPUs (AMD EPYC).", "a run of our DFT code that needed more memory (204 atoms): 1,231 s on 16 vCPUs (AMD EPYC).", "ωB97M-V single point in our DFT code, with a search for lower electronic states (204 atoms): 3,488 s on 32 vCPUs (Intel Xeon).", "search for a molecule's low forms with the learned potential OrbMol-v2, 6 runs (2 to 44 atoms): 16 to 932 s each on 8 vCPUs (AMD EPYC, Intel Xeon).", "r²SCAN+rVV10 relaxation of a molecule in our DFT code, with the learned potential OrbMol-v2 choosing the steps, 6 runs (2 to 44 atoms): 12 to 823 s each on 16 vCPUs (AMD EPYC).", "r²SCAN+rVV10 single point of a molecule in our DFT code, with a search for lower electronic states, 4 runs (2 to 16 atoms): 32 to 57 s each on 8 vCPUs (AMD EPYC).", "rev-vdW-DF2 single point of a molecule in our DFT code, with a search for lower electronic states, 4 runs (2 to 16 atoms): 18 to 34 s each on 8 vCPUs (AMD EPYC).", "RPBE single point of a molecule in our DFT code, with a search for lower electronic states, 4 runs (2 to 16 atoms): 9 to 20 s each on 8 vCPUs (AMD EPYC).", "HSE06-D3(BJ) single point of a molecule in our DFT code, with a search for lower electronic states, 4 runs (5 to 29 atoms): 11 to 19 s each on one H200.", "ωB97M-V single point of a molecule in our DFT code, with a search for lower electronic states, 4 runs (15 to 44 atoms): 21 to 35 s each on one H200.", "HSE06-D3(BJ) single point of a molecule in our DFT code, with a search for lower electronic states (2 atoms): 19 s on 8 vCPUs (AMD EPYC).", "ωB97M-V single point of a molecule in our DFT code, with a search for lower electronic states (2 atoms): 66 s on 8 vCPUs (AMD EPYC).", "r²SCAN+rVV10 single point of a molecule in our DFT code, with a search for lower electronic states, 2 runs (29 to 44 atoms): 47 to 96 s each on 16 vCPUs (AMD EPYC).", "rev-vdW-DF2 single point of a molecule in our DFT code, with a search for lower electronic states, 2 runs (29 to 44 atoms): 32 to 54 s each on 16 vCPUs (AMD EPYC).", "RPBE single point of a molecule in our DFT code, with a search for lower electronic states, 2 runs (29 to 44 atoms): 17 to 41 s each on 16 vCPUs (AMD EPYC).", "HSE06-D3(BJ) single point of a molecule in our DFT code, with a search for lower electronic states (44 atoms): 18 s on one H100.", "ωB97M-V single point of a molecule in our DFT code, with a search for lower electronic states (5 atoms): 17 s on one H100.", "r²SCAN+rVV10 single point of the bulk crystal in our DFT code, with a search for lower electronic states (30 atoms): 32 s on 16 vCPUs (AMD EPYC).", "rev-vdW-DF2 single point of the bulk crystal in our DFT code, with a search for lower electronic states (30 atoms): 13 s on 16 vCPUs (AMD EPYC).", "RPBE single point of the bulk crystal in our DFT code, with a search for lower electronic states (30 atoms): 12 s on 16 vCPUs (AMD EPYC).", "HSE06-D3(BJ) single point of the bulk crystal in our DFT code, with a search for lower electronic states (30 atoms): 26 s on one H200.", "ωB97M-V single point of the bulk crystal in our DFT code, with a search for lower electronic states (30 atoms): 43 s on one H200."]}